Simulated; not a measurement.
{"formula": "K2CaCd2O4", "space_group": "C2/m", "property": "Bader charges", "method": {"name": "r²SCAN, with Bader's analysis of the density", "program": "our DFT code", "known_error": "In our tests on over 100 crystals, our DFT code's and VASP's mean charges of an element differed by 0.01 e in the median, and by about 0.3 e at most, in perchlorates, where our DFT code's match a calculation with all the electrons."}, "notes": ["Sites are numbered by element in the order of the structure's list, and are given only where an element's atoms differ by 0.05 e or more.", "A Bader charge is not an oxidation state: in a salt it's usually smaller, and in an alloy it also counts how the atoms share the space.", "Our own script averages the atoms' charges, and gives any maximum of the density on a bond between two like atoms of a non-metal or metalloid to those atoms.", "The remaining notes are on the crystal's structure and ground state.", "The gap of an oxide of Zn, Cd, In or tetravalent Sn in r²SCAN is often half the real one."], "structure": {"cell": {"a": 12.537, "b": 3.616, "c": 8.794, "beta": 127.43}, "sites": [["K", "4i", 0.1843, 0, 0.7959], ["Ca", "2a", 0, 0, 0], ["Cd", "4i", 0.3742, 0, 0.6248], ["O", "4i", 0.2167, 0, 0.3217], ["O", "4i", 0.4356, 0, 0.1122]], "relaxed_in": "r²SCAN", "starting_structure": "a calculated one from the Alexandria database"}, "values": {"mean_charges_e": {"K": 0.81, "Ca": 1.57, "Cd": 1.03, "O": -1.32}, "charges_of_unlike_sites_e": {"O1": -1.29, "O2": -1.34}, "mean_basin_volumes_Å3": {"K": 19.9, "Ca": 12.1, "Cd": 20.8, "O": 16.1}}, "ground_state": {"method": "r²SCAN", "program": "our DFT code", "energy_above_hull_meV_per_atom": 22, "magnetic_order": "none"}, "run_times": {"this_property": ["Our DFT code, r²SCAN single point with Bader charges (9 atoms, 240 k-points): 25 s on 4 vCPUs (Intel Xeon)."]}}